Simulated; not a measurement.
{"formula": "TiSiO4", "space_group": "F-43m", "property": "elastic stiffness", "method": {"name": "r²SCAN, from the stresses under strains of about 1% with the atoms relaxed, at 0 K", "program": "dft", "known_error": "In our tests of r²SCAN on semiconductors and insulators without moments, the bulk modulus was typically 6% from the measured one (167 crystals), and the shear modulus 4%, mostly too high (57)."}, "notes": ["The constants are the independent ones, in Voigt's notation.", "The first three moduli are a polycrystal's, as Hill's means of Reuss's and Voigt's bounds, and they give the sound speeds and the Debye temperature. The hydrostatic bulk modulus is a single crystal's, in the limit of zero pressure. The minimum conductivity is Cahill's estimate of what vibrations alone would carry in the same solid fully disordered, at high temperature, and isn't the crystal's.", "An elastically stable crystal can still have unstable vibrations.", "The remaining notes are on the crystal's structure and ground state.", "In a wide-gap oxide of Ti, V, Nb, Ta, Mo or W, the gap in r²SCAN is typically 0 to 15% below the measured edge of absorption, by our tests."], "values": {"bulk_modulus_GPa": 121, "shear_modulus_GPa": 27.7, "young_modulus_GPa": 77.1, "poisson_ratio": 0.39, "elastically_stable": true, "elastic_constants_GPa": {"C11": 146, "C12": 109, "C44": 36.6}, "density_g_per_cm3": 1.89, "hydrostatic_bulk_modulus_GPa": 121, "bulk_modulus_bounds_GPa": [121, 121], "shear_modulus_bounds_GPa": [26.1, 29.3], "universal_anisotropy_index": 0.61, "bulk_over_shear_modulus": 4.39, "young_moduli_along_x_y_z_GPa": [52.1, 52.1, 52.1], "linear_compressibilities_along_x_y_z_per_TPa": [2.74, 2.74, 2.74], "longitudinal_sound_speed_km_per_s": 9.15, "transverse_sound_speed_km_per_s": 3.82, "mean_sound_speed_km_per_s": 4.32, "debye_temperature_K": 471, "minimum_lattice_thermal_conductivity_W_per_m_K": 1.2}, "structure": {"cell": {"a": 7.89}, "sites": [["Ti", "4a", 0, 0, 0], ["Si", "4c", 0.25, 0.25, 0.25], ["O", "16e", 0.1316, 0.1316, 0.1316]], "relaxed_in": "r²SCAN", "starting_structure": "a calculated one from the Alexandria database"}, "ground_state": {"method": "r²SCAN", "program": "dft", "energy_above_hull_meV_per_atom": 85, "magnetic_order": "none"}, "run_times": {"this_property": ["r²SCAN relaxation in a fixed cell for the elastic constants, 2 runs (6 atoms, 6×6×6 k-mesh, 5 steps): 12 to 15 s each on 4 vCPUs (AMD EPYC)."]}}